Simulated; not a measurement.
{"formula": "Cu2CoSiS4", "space_group": "Pmn2_1", "property": "Bader charges", "method": {"name": "r²SCAN, with Bader's analysis of the density", "program": "our DFT code", "known_error": "In our tests on over 100 crystals, our DFT code's and VASP's mean charges of an element differed by 0.01 e in the median, and by about 0.3 e at most, in perchlorates, where our DFT code's match a calculation with all the electrons."}, "notes": ["A Bader charge is not an oxidation state: in a salt it's usually smaller, and in an alloy it also counts how the atoms share the space.", "Our own script averages the atoms' charges, and gives any maximum of the density on a bond between two like atoms of a non-metal or metalloid to those atoms.", "The remaining notes are on the crystal's structure and ground state.", "r²SCAN can choose the wrong magnetic order, or give one to a crystal that really has none."], "caution": "The crystal's structure or ground state is in some doubt; see the notes after the results.", "structure": {"cell": {"a": 7.284, "b": 6.354, "c": 6.088}, "sites": [["Cu", "4b", 0.2479, 0.1743, 0], ["Co", "2a", 0, 0.3458, 0.4861], ["Si", "2a", 0, 0.67, 0.9883], ["S", "2a", 0, 0.3551, 0.8653], ["S", "2a", 0, 0.6745, 0.342], ["S", "4b", 0.2404, 0.8338, 0.8722]], "relaxed_in": "r²SCAN", "starting_structure": "a calculated one from the Open Quantum Materials Database"}, "values": {"mean_charges_e": {"Cu": 0.55, "Co": 0.92, "Si": 2.61, "S": -1.16}, "mean_basin_volumes_Å3": {"Cu": 13.4, "Co": 12.8, "Si": 6.1, "S": 23.8}}, "ground_state": {"method": "r²SCAN", "program": "our DFT code", "energy_above_hull_meV_per_atom": 0, "magnetic_order": "antiferromagnetic"}, "notes_on_the_results": {"notes": ["The remaining notes are on the crystal's structure and ground state.", "Without a U, the gap in r²SCAN of a compound with moments on an open d shell can be several times too narrow."]}, "run_times": {"this_property": ["Our DFT code, r²SCAN single point with Bader charges (32 atoms, 75 k-points, spin-polarised): 98 s on 16 vCPUs (AMD EPYC)."]}}